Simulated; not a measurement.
{"what": "Modifying a surface, as before an etch: added N, on bare Ir(111)", "coverage": "1 N atom in the cell, which is 1.3 per nm², or 1/12 for each (1×1) cell of the unreconstructed face", "series": "The coverage changes, through 1, 3, 4, 6, 9 and 12 in the cell.", "method": "Plane-wave PAW DFT in our DFT code, with a smooth cutoff centred on 570 eV, a shifted 4×4 mesh, a dipole correction, and Gaussian smearing of 0.2 eV, extrapolated to zero. Slabs and gases were relaxed in r²SCAN+rVV10. RPBE and rev-vdW-DF2 are single points on the r²SCAN+rVV10 structures and lattice, and of those only rev-vdW-DF2 has dispersion. The cell keeps the untreated lattice, so a modified layer can be strained. Energies have no zero-point, thermal or spin–orbit terms, and none is a barrier. Each slab's energy had a search for lower electronic states, spin-polarised ones included. Each gas is the lowest of a few shapes, in each functional's own lowest spin, which needn't be the measured ground state.", "starting_surface": "Ir₆₀, over 76.4 Å². The slab was cut from the bulk crystal, with 5 atomic layers. The lowest 2 are held at the bulk's places.", "search": "Basin hopping with short anneals, on the learned potentials PET-MAD-XS and PET-MAD-S (1.6), which have no spin, tried 6,839 structures, with the added atoms on the surface, in its bonds and beneath it. The lowest structures with other added elements were also tried here, first on a learned potential. The surface's own atoms could move, but none was added or lost. A structure didn't count if a molecule had come off, if two like added atoms had bonded, if one lay among the held atoms, or if it stood over 6 Å above the starting top. DFT calculated 2 of them and relaxed 2, with PET-MAD-S choosing the optimiser's steps. DFT ranked them without spin, apart from the few that had a search for lower states. The lowest in this cell needn't be the real surface's form, nor one that it can reach.", "known_errors": "This kind's check against measurements passed for structures, and missed for energies and levels. In r²SCAN+rVV10, 25 bond lengths of adatoms on metals, Si and Ge were off by a mean 1.3% (0.03 Å), and the commonest site was right in all 30 layers, though for I on Ni(100) the lowest structure was a rebuilt one, and not the measured overlayer. It overbound H, O, Cl and I on metals by a mean 12% of the bond to the free atom (0.41 eV in 14 cases, against a mark of 8%), and by 28% in the four with a halogen. On those 14, rev-vdW-DF2 erred by 12% and RPBE by 5%. They take the lowest calculated coverage, which can be below the measured one. In r²SCAN+rVV10, eight changes of a work function, ionisation energy or electron affinity were off by a mean 38% (0.51 eV, against a mark of 25%), and 11 of 12 measured signs were right. The largest error was 87% (2.6 eV), for O on diamond, where the search found a rebuilt layer that the real surface needn't have. Against nine measured enthalpies of reactions among main-group gases, the bare electronic energies were off by a mean 2% (0.16 eV) in r²SCAN+rVV10, 8% in RPBE, 5% in rev-vdW-DF2 and 2% in HSE06. Against four of tungsten's fluorides, which also lack spin–orbit coupling, r²SCAN+rVV10 overbound by a mean 7% (0.9 eV). Removal energies haven't been checked against measurements, and aren't etch rates. They can jump by several eV between coverages, with how well the hole heals. Of about 1,600 whose remaining atoms another calculation also reached, a fifth were over 10% lower with the rest in its lowest known form. RPBE's removal energies can be far below the others'. In one test each on Si, TiN and HfO₂, relaxing the slabs in RPBE at its own volume raised them by 1, 5 and 19% (up to 0.65 eV), which closed under a fifth of that difference. A second search, twice as hard and from another seed, ended over 0.05 eV a cell above or below the first in 3 of 78 plain overlayers, and in 33 of 76 rebuilt layers. Those 33 differed by a median 3% of the mean reaction energy (0.04 eV), and four by over 10%. On the same structures and one k-point, VASP differed from our DFT code by a mean 0.7% in both 173 reaction energies (0.01 eV) and 100 removal energies (0.03 eV).", "lowest_structure_in_r²SCAN+rVV10": "The added atoms lie on the surface, and break none of its back bonds.", "reaction_energies_eV (negative is downhill)": [{"reaction": "1/2 N₂(g) → N(surface)", "mean_from_the_starting_surface": {"r²SCAN+rVV10": -0.38, "RPBE": 0.16, "rev-vdW-DF2": -0.29}, "methods_on_its_sign": "they disagree, though the two with dispersion agree"}, {"reaction": "N(g) → N(surface)", "mean_from_the_starting_surface": {"r²SCAN+rVV10": -5.18, "RPBE": -4.9, "rev-vdW-DF2": -5.44}, "methods_on_its_sign": "they agree"}, {"reaction": "NH₃(g) → N(surface) + 3/2 H₂(g)", "mean_from_the_starting_surface": {"r²SCAN+rVV10": 0.61, "RPBE": 0.96, "rev-vdW-DF2": 0.55}, "methods_on_its_sign": "they agree"}], "taking_off_an_atom": {"about": "The energy to take one atom of the surface into the gas, alone or with ligands from within 5 Å. PET-MAD-S ranked up to 12 unlike atoms that have enough within that reach, mostly with only their own and the nearest others, and DFT relaxed what the easiest of those left behind. That had no further search, so each value is an upper bound on its reaction's energy in this cell. A lone atom was taken from a modified site. Bonds and moves are net changes, since a like atom can drop into the hole. Only these products were tried.", "from_this_surface": [{"leaves_as": "Ir(g)", "its_unpaired_electrons_in_r²SCAN+rVV10": 3, "energy_eV": {"r²SCAN+rVV10": 9.43, "RPBE": 8.02, "rev-vdW-DF2": 9.41}, "methods_on_the_sign": "they agree", "bonds_cut": {"Ir–Ir": 9, "Ir–N": 1}, "atoms_tried": 1, "largest_move_of_the_rest_Å": 0.39}], "from_the_starting_surface": [{"leaves_as": "Ir(g)", "its_unpaired_electrons_in_r²SCAN+rVV10": 3, "energy_eV": {"r²SCAN+rVV10": 9.39, "RPBE": 8.04, "rev-vdW-DF2": 9.35}, "methods_on_the_sign": "they agree", "bonds_cut": {"Ir–Ir": 9}, "atoms_tried": 1, "largest_move_of_the_rest_Å": 0.05}]}, "the_modified_layer": {"about": "All in r²SCAN+rVV10, as means over each group. For the surface's own atoms, two numbers are the values before and after the modification. Bonds are judged by distance. A back bond joins two of the starting surface's atoms, other than H and terminal groups, and counts as broken once it's 25% longer or another atom has gone into it. ICOHP (more negative for a stronger covalent bond, and not a bond energy) and the bond order ICOBI come from our DFT code's own, still provisional projection, and compare only between bonds of the same elements. Bader's charges are left out where their basins are in doubt. Löwdin's depend on the projection, and show only trends.", "added_atoms": [{"atoms": "1 N, bonded to 3 Ir, in an hcp hollow", "height_over_those_Å": 1.06, "Bader_charge_e": -0.79, "Löwdin_charge_e": -0.61, "N–Ir": {"length_Å": 1.943, "ICOHP_eV": -5.12, "ICOBI": 0.72}}], "lowest_and_highest_added_atom_over_the_starting_top_Å": [1.13, 1.13], "mean_distance_to_the_nearest_like_added_atom_Å": {"N": 9.39}, "the_surface's_atoms": [{"atoms": "3 Ir, bonded to 1 N of the added atoms", "rise_Å": 0.07, "Bader_charge_e": [-0.07, 0.21], "change_of_Löwdin_charge_e": 0.2, "back_bonds_an_atom": {"before": 9.0, "kept": 9.0}, "kept_back_bonds": {"to": "Ir", "length_Å": [2.699, 2.744], "ICOHP_eV": [-1.53, -1.3], "ICOBI": [0.277, 0.236]}}], "broken_back_bonds_in_the_cell": 0}, "levels_eV": {"work_function_before_and_after": {"r²SCAN+rVV10": [5.65, 5.67], "RPBE": [5.36, 5.38], "rev-vdW-DF2": [5.77, 5.78]}, "its_change": {"r²SCAN+rVV10": 0.02, "RPBE": 0.02, "rev-vdW-DF2": 0.02}}, "other_structures": {"others_that_r²SCAN+rVV10_relaxed_to_within_0.01_to_0.2_eV_a_cell": 1, "some_with_other_sites_or_bonds (which needn't be the next lowest)": [{"r²SCAN+rVV10_energy_above_this_one_eV_a_cell": 0.15, "added_atoms": "1 N bonded to 3 Ir, in an fcc hollow. Broken bonds of the surface's own: 0."}]}, "structure": {"about": "Relaxed in r²SCAN+rVV10, in Cartesian Å, and without its 36 deepest atoms.", "cell": [[9.391, 0.0, 0.0], [-4.695, 8.133, 0.0], [0.0, 0.0, 28.0]], "added": ["N 5.48 4.07 11.92"], "others": ["Ir -3.10 5.48 10.86", "Ir 3.85 4.07 10.86", "Ir 6.29 2.66 10.86", "Ir 1.56 0.00 10.80", "Ir -0.78 1.36 10.80", "Ir 1.56 5.42 10.80", "Ir -0.78 6.78 10.80", "Ir 1.56 2.71 10.80", "Ir 1.57 8.13 10.80", "Ir -0.72 4.07 10.79", "Ir 3.88 6.83 10.79", "Ir 3.88 1.31 10.79", "Ir 7.82 2.72 8.64", "Ir 3.15 5.42 8.64", "Ir 5.47 6.76 8.64", "Ir -1.57 5.41 8.64", "Ir 5.47 1.37 8.64", "Ir 3.15 2.71 8.64", "Ir 0.78 1.36 8.63", "Ir 0.78 6.78 8.63", "Ir -1.57 8.13 8.61", "Ir 0.79 4.07 8.61", "Ir 7.82 0.01 8.61", "Ir 5.48 4.07 8.57"]}, "run_times": ["r²SCAN+rVV10 relaxation of the starting surface in our DFT code, with other functionals' single points (60 atoms): 1,848 s on 16 vCPUs (AMD EPYC).", "r²SCAN+rVV10 relaxations of a gas in our DFT code, with other functionals' single points, 5 runs (1 to 4 atoms): 29 to 1,211 s each on 8 vCPUs (AMD EPYC, Intel Xeon).", "relaxations with the treatment undone, on the learned potential PET-MAD-S (1.6): 39 s on 32 vCPUs (AMD EPYC 9755).", "r²SCAN+rVV10 relaxations of the surfaces that products leave behind, in our DFT code, with other functionals' single points, 2 runs (59 to 60 atoms): 1,052 to 1,747 s each on 32 vCPUs (AMD EPYC, Intel Xeon).", "basin hopping on the learned potentials PET-MAD-XS and PET-MAD-S (1.6), 2 runs (61 atoms): 523 to 524 s each on 16 vCPUs (Intel Xeon).", "r²SCAN+rVV10 relaxations of a coverage's candidates in our DFT code, with other functionals' single points (61 atoms): 1,409 s on 32 vCPUs (AMD EPYC).", "relaxations with a learned potential, and not DFT (61 atoms): 1 s on one shared H100."]}